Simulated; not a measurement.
{"formula": "Tl2AgNbSe4", "space_group": "Fddd", "property": "electric field gradients and quadrupole couplings", "method": {"name": "r²SCAN+rVV10", "program": "dft", "known_error": "In our tests on 74 crystals, 83 quadrupole couplings of various elements lay typically 10% from the measured ones, and within 25% four times in five, though small ones can be far off."}, "notes": ["The gradients are for atoms at rest. Vzz is the tensor's principal value of largest size. A coupling is the size of eQVzz/h, for the isotope's tabulated quadrupole moment Q (Stone, IAEA, INDC(NDS)-0833, 2021).", "Spin–orbit coupling is left out, which can move the gradients at and beside Tl. In our tests it moved some heavy elements' by next to nothing, and Bi's in Bi₂Se₃ by over half.", "We haven't compared a gradient at Tl with measurement, so the known error doesn't cover it.", "The remaining notes are on the crystal's structure and ground state.", "r²SCAN+rVV10 puts Cu's and Ag's filled d levels too high, so such a compound's gap is typically 0.6 to 1.1 eV too narrow, and can close."], "caution": "Some of these results are doubtful; see the notes after them.", "structure": {"origin_choice": 2, "cell": {"a": 6.062, "b": 13.375, "c": 22.89}, "sites": [["Tl", "16g", 0.125, 0.125, 0.4462], ["Ag", "8a", 0.125, 0.125, 0.125], ["Nb", "8b", 0.125, 0.125, 0.625], ["Se", "32h", 0.092, 0.2678, 0.9374]], "relaxed_in": "r²SCAN+rVV10", "starting_structure": "a calculated one, made by putting other elements into a structure from the Materials Project or the Crystallography Open Database and relaxing it with the learned potential PET-OMat"}, "values": {"sites": {"Tl": {"Vzz_1e21_V_per_m2": -3.65, "asymmetry": 0.92}, "Ag": {"Vzz_1e21_V_per_m2": -4.43, "asymmetry": 0.41}, "Nb": {"Vzz_1e21_V_per_m2": 1.66, "asymmetry": 0.94, "Vzz_axis": "along a", "isotope": "93Nb", "quadrupole_coupling_size_MHz": 12.9, "highest_NQR_line_MHz": 1.98}, "Se": {"Vzz_1e21_V_per_m2": 11.3, "asymmetry": 0.27}}}, "ground_state": {"method": "r²SCAN+rVV10", "program": "dft", "energy_above_hull_meV_per_atom": 4, "magnetic_order": "none"}, "notes_on_the_results": {"notes": ["By Löwdin's projections, Nb's d orbitals hold 4.03 electrons, and dxy + dx²−y² − (dxz + dyz)/2 − dz² is +0.02, with z along the axis of Vzz. These counts move charge from anions to cations, so they compare only between sites with like neighbours, and to about 0.03 electron. A positive imbalance makes Vzz more positive, but uneven p orbitals, which aren't counted, often outweigh it.", "Where the asymmetry is near 1, Vzz's sign and axis say little."]}, "run_times": {"this_property": ["r²SCAN+rVV10 single point with electric field gradients (16 atoms, 96 k-points): 21 s on 16 vCPUs (Intel Xeon).", "r²SCAN+rVV10 single point (16 atoms, 96 k-points): 21 s on 16 vCPUs (Intel Xeon).", "Together these used 11 vCPU-minutes."]}}